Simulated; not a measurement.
{"title": "Dissociative adsorption, on bare Si(100), with buckled dimers (p(2×2)): Ti(NMe₂)₄ dissociates at its bond to NMe₂", "sort": "dissociative adsorption", "process": "Steps of this sort occur in chemical vapour and atomic layer deposition. These molecules and this surface are one of many combinations that were calculated for comparison, and need not be a working process.", "equation": "Ti(NMe₂)₄ → Ti(NMe₂)₃* + NMe₂*", "notation": "A star marks what is bound to the surface. NMe₂ is dimethylamido.", "surface": "bare Si(100), with buckled dimers (p(2×2))", "molecules": ["Ti(NMe₂)₄, tetrakis(dimethylamido)titanium (TDMAT)"], "series": [{"series": "on several surfaces: Ti(NMe₂)₄ dissociates at its bond to NMe₂", "what_changes": "the surface", "here": "bare Si(100), with buckled dimers (p(2×2))"}, {"series": "on bare Si(100), with buckled dimers (p(2×2)): M(NMe₂)₄ dissociates at its bond to NMe₂", "what_changes": "the central atom M", "here": "Ti"}, {"series": "on bare Si(100), with buckled dimers (p(2×2)): TiL₄ dissociates at its bond to L", "what_changes": "the ligand L", "here": "NMe₂"}, {"series": "on bare Si(100), with buckled dimers (p(2×2)): Ti(NMe₂)₄ loses one NMe₂ after another, the first as it arrives from the gas", "what_changes": "the number of ligands already lost", "here": 0}], "method": {"slab": "The slab was cut from the bulk crystal, with 7 atomic layers and an H-capped back. The lowest 2 layers and their H are held. The cell has r²SCAN+rVV10's own lattice constants. The p(2×2) buckling stands in for the real face's closely related c(4×2). For this record DFT relaxed all but the 32 held atoms of the slab's 72 (Si₅₆H₁₆), in a periodic cell of 10.87 by 10.87 Å at 90° (1.18 nm²) that is 27.5 Å high.", "dft": "Plane-wave PAW DFT in our DFT code, with a cutoff of 510 eV (around which the plane waves fade out), a 2×2 mesh of k-points shifted from Γ by 0.5 and 0.5 of a step, Gaussian smearing of 0.01 eV and a dipole correction. Each gas is one molecule in a box, at the same cutoff. Structures were converged on r²SCAN+rVV10's own forces, to 0.03 eV/Å unless a doubt says otherwise, by our optimiser, in which a learned potential only chooses the next point. Each energy is then a single point with a search for lower electronic states, magnetic ones included. The values in HSE06-D3(BJ), rev-vdW-DF2 and RPBE are such single points on r²SCAN+rVV10's structures, and not those methods' own minima or saddles. RPBE has no dispersion term, so can put a state that dispersion binds, as it does a large adsorbed molecule, far too high.", "search": "Paths were searched with the potential PET-MAD (PET-MAD-S 1.6, learned from r²SCAN without spin), with D3(BJ) added. From 8 choices of reacting atoms it relaxed 221 poses with the bonds half made, tried to climb from 32 of them to saddles, and drove the bonds from 20 other starts, and found 10 paths, repeats included. The choices were of these sorts: with the molecule's Ti brought to a Si atom bonded to three Si, and its N to a Si atom bonded to three Si, across the bond between those; with the molecule's Ti brought to a Si atom bonded to three Si, and its N to a Si atom bonded to three Si. A second learned potential made 178 further searches for saddles and relaxed 200 poses of the adsorbed gas. The path that is given began as the second potential's proposal. 5 of the lowest paths were then tried in DFT. The record gives one that runs downhill from the gas if there is one, and otherwise the lowest, preferring those without side reactions. Each saddle has a negative curvature in DFT, and was followed down on both sides. A lower path, or another reaction altogether, may exist. Any barrier between the gas and the path's start wasn't searched for in DFT.", "zero_point_terms": "They are harmonic, from the vibrations of 19 atoms at and around the reacting bonds, with all the others held. Each is for r²SCAN+rVV10's own states, and needn't suit a method whose value is between others. None is given for a value whose free molecule isn't wholly among those atoms. ", "warnings": "The optimiser's points go through the program's interface for dynamics, which can warn of a trajectory's energy whenever the search jumps to an unrelated structure. A real change of electronic state at a given structure shows against its single point, and is then listed as a doubt."}, "known_errors": ["This sort of step missed our check against measurements. Against 2 measured activation energies of water's and methanol's sticking on Si(001), with zero-point terms added, r²SCAN+rVV10 was off by 0.45 eV on average (123% of their mean size), and too low in each. On the same structures the error was 0.27 eV (74%) in HSE06-D3(BJ), 0.33 eV (92%) in rev-vdW-DF2, 0.15 eV (40%) in RPBE. An apparent activation energy of sticking is only a rough measure of the saddle's energy from the gas. No precursor was checked.", "In 97 random steps of this kind, searched with one potential, a second search with twice the tries found a path more than 0.1 eV lower, or one with no barrier, in 16, where barriers averaged 0.9 eV. Three slower ones hadn't ended, and neither search can find a mechanism that wasn't among its routes.", "On our structures, mostly of non-metals, VASP's single points repeated 133 of r²SCAN+rVV10's barriers to 0.008 eV on average (1% of their mean size), and 159 reaction energies to 0.012 eV (1%). A finer k-mesh moved such values by under 0.01 eV on average (under 1%), and by 0.17 eV at most.", "Energies are electronic ones, extrapolated to no smearing, with no zero-point, thermal or entropy terms and no spin–orbit coupling. They hold for this slab and coverage, and the slab's size wasn't varied for this case."], "doubts": ["Some of these results are doubtful; see the notes after them."], "reacting_bonds": {"site_and_mechanism": "with the molecule's Ti brought to a Si atom bonded to three Si, and its N to a Si atom bonded to three Si, across the bond between those", "bonds_to_form": ["Ti73–Si50", "N84–Si53"], "bonds_to_break": ["Ti73–N84"], "bonds_free_to_break_or_stay": ["Si50–Si53"]}, "outcome": "One saddle was found on the path.", "values": [{"quantity": "barrier"}, {"quantity": "saddle's energy from the gas", "definition": "The energy of the saddle less that of the reactants apart. It's negative where the saddle lies below the gas's level.", "eV": {"r²SCAN+rVV10": -3.29, "HSE06-D3(BJ)": -3.42, "rev-vdW-DF2": -2.86, "RPBE": -0.55}, "agreement": "The slab's 3 methods with dispersion agree on the sign, and span 0.56 eV, or 17% of r²SCAN+rVV10's value. RPBE, without dispersion, has the same sign as r²SCAN+rVV10."}, {"quantity": "reverse barrier"}, {"quantity": "adsorption energy"}, {"quantity": "reaction energy", "definition": "The energy of the path's end less that of the reactants apart. It's negative where the step releases energy. The product is the minimum in which this path ends, and may not be the lowest.", "eV": {"r²SCAN+rVV10": -3.82, "HSE06-D3(BJ)": -4.07, "rev-vdW-DF2": -3.39, "RPBE": -1.01}, "agreement": "The slab's 3 methods with dispersion agree on the sign, and span 0.68 eV, or 18% of r²SCAN+rVV10's value. RPBE, without dispersion, has the same sign as r²SCAN+rVV10."}, {"quantity": "reaction energy to the lowest product found", "definition": "The same equation's energy, to the lowest product of a separate search over sites and conformers, which a learned potential proposed and DFT relaxed. No path to that product was calculated. This case's series take this value. Its route or site, before it relaxed: with the molecule's Ti brought to a Si atom bonded to three Si, and its N to a Si atom bonded to three Si, across the bond between those. In it Si50 is bonded to Si42, Si41, Si53 and Ti73; Si53 is bonded to N75, Si44, Si45 and Si50; Ti73 is bonded to N93, N84, N102, Si50 and Si41; N75 is bonded to C74, C76 and Si53.", "eV": {"r²SCAN+rVV10": -3.92, "HSE06-D3(BJ)": -4.12, "rev-vdW-DF2": -3.5, "RPBE": -1.13}, "agreement": "The slab's 3 methods with dispersion agree on the sign, and span 0.62 eV, or 16% of r²SCAN+rVV10's value. RPBE, without dispersion, has the same sign as r²SCAN+rVV10."}], "notes": ["Where two minima follow each other on the path, the saddle between them wasn't located. They can differ in conformation or in bonding.", "No rate is given, since the barrier or the vibrations that were calculated don't support one.", "HSE06-D3(BJ)'s values are less sure, since the program warned of the surface before the step, the saddle, the path's end and the adsorbed complex (dispersion reference change)."], "states": {"about": "All of these are r²SCAN+rVV10's, unless a key names another method. An atom's number is its place in the cell, and a bonded neighbour is any atom within about 1.3 times the sum of the covalent radii, which at a saddle can be a mere contact. Energies count from the surface before the step, with any arriving gas far away. An imaginary wavenumber is from DFT's curvature along a direction that the optimiser's model gave, so its size is a lower limit. Bader's charges are left out where their basins were doubtful, and on a slab with covalent bonds between like atoms, where their signs can mislead. Löwdin's are on another scale, and are too positive by the electrons that their orbitals miss, as their mean shows. A slab's gap and edges are those of the whole thin slab at its k-points, surface states and underside included, so they aren't the material's own. Those points omit Γ, so they can overstate even the slab's gap, and serve only to compare states. Where a molecule has no bound empty level, its LUMO is a state of its box. The dipole is the whole cell's, and is positive where its positive end is on top.", "in_order": [{"state": "the surface before the step", "is": "a minimum", "lengths_Å": {"Si50–Si53": 2.34}, "bonded_neighbours_Å": {"Si50": "Si53 2.34, Si42 2.38, Si41 2.38", "Si53": "Si45 2.33, Si44 2.33, Si50 2.34"}, "loewdin_charges_e": {"Si50": -0.12, "Si53": 0.24, "mean of all atoms": 0.04}, "gap_eV": {"r²SCAN+rVV10": 0.45, "HSE06-D3(BJ)": 0.81}, "band_edges_from_the_vacuum_eV": {"r²SCAN+rVV10": {"highest_filled": -5.35, "lowest_empty": -4.9}, "HSE06-D3(BJ)": {"highest_filled": -5.51, "lowest_empty": -4.7}}, "dipole_e_Å": -0.23}, {"state": "the arriving gas", "is": "a molecule of TiC₈H₂₄N₄", "lengths_Å": {"Ti73–N84": 1.91}, "bonded_neighbours_Å": {"Ti73": "N84 1.91, N102 1.91, N93 1.91, N75 1.91", "N84": "C83 1.44, C85 1.45, Ti73 1.91"}, "loewdin_charges_e": {"Ti73": 1.26, "N84": -0.43, "mean of all atoms": 0.04}, "homo_lumo_gap_eV": {"r²SCAN+rVV10": 3.47, "HSE06-D3(BJ)": 4.55}}, {"state": "the adsorbed complex", "is": "a minimum off the path, the lowest that was found with the gas whole and none of the step's bonds parted, which may lie at another site", "energy_eV": -3.58, "lengths_Å": {"Ti73–N84": 1.93, "N93–Si49": 1.85, "N75–Si51": 1.85}, "bonded_neighbours_Å": {"Si49": "N93 1.85, Si48 2.33, Si41 2.38, Si52 2.38", "Si51": "N75 1.85, Si43 2.33, Si46 2.38, Si56 2.38", "Ti73": "N84 1.93, N102 1.93, N75 2.26, N93 2.27, Si52 2.99, Si56 3.02", "N75": "C76 1.48, C74 1.48, Si51 1.85, Ti73 2.26", "N84": "C85 1.45, C83 1.46, Ti73 1.93", "N93": "C92 1.48, C94 1.48, Si49 1.85, Ti73 2.27"}, "loewdin_charges_e": {"Si49": 0.38, "Si51": 0.38, "Ti73": 1.22, "N75": -0.41, "N84": -0.37, "N93": -0.41, "mean of all atoms": 0.04}, "gap_eV": {"r²SCAN+rVV10": 0.66, "HSE06-D3(BJ)": 1.02}, "dipole_e_Å": 0.84, "other_bonds_since_the_reactants": "Si49–N93, Si51–N75, Si52–Ti73 and Si56–Ti73 formed"}, {"state": "the path's start", "is": "a minimum", "energy_eV": -3.48, "lengths_Å": {"Ti73–Si50": 3.01, "N84–Si53": 1.86, "Ti73–N84": 2.28, "Si50–Si53": 2.39}, "other_bonds_since_the_reactants": "Si54–Ti73 and Si55–N75 formed"}, {"state": "the saddle", "is": "a saddle", "energy_eV": -3.29, "lengths_Å": {"Ti73–Si50": 2.66, "N84–Si53": 1.81, "Ti73–N84": 2.81, "Si50–Si53": 2.34}, "angles_deg": {"N84–Ti73–Si50": 70, "Si53–Si50–Ti73": 87, "Ti73–N84–Si53": 94, "Si50–Si53–N84": 98}, "imaginary_wavenumber_per_cm": 40, "bonded_neighbours_Å": {"Si50": "Si53 2.34, Si42 2.35, Si41 2.35, Ti73 2.66", "Si53": "N84 1.81, Si50 2.34, Si45 2.35, Si44 2.38", "Ti73": "N102 1.89, N93 1.92, N75 2.19, Si50 2.66", "N84": "C83 1.47, C85 1.47, Si53 1.81"}, "loewdin_charges_e": {"Si50": -0.29, "Si53": 0.42, "Ti73": 1.22, "N84": -0.43, "mean of all atoms": 0.04}, "gap_eV": {"r²SCAN+rVV10": 0.59, "HSE06-D3(BJ)": 0.98}, "dipole_e_Å": 0.91, "other_bonds_since_the_reactants": "Si55–N75 formed"}, {"state": "intermediate 1", "is": "a minimum", "energy_eV": -3.54, "lengths_Å": {"Ti73–Si50": 2.57, "N84–Si53": 1.75, "Ti73–N84": 4.0, "Si50–Si53": 2.41}, "other_bonds_since_the_reactants": "Si55–N75 formed"}, {"state": "the path's end", "is": "a minimum", "energy_eV": -3.82, "lengths_Å": {"Ti73–Si50": 2.56, "N84–Si53": 1.74, "Ti73–N84": 4.31, "Si50–Si53": 2.41}, "bonded_neighbours_Å": {"Si50": "Si41 2.36, Si42 2.38, Si53 2.41, Ti73 2.56", "Si53": "N84 1.74, Si45 2.36, Si44 2.37, Si50 2.41", "Ti73": "N102 1.88, N93 1.88, N75 2.16, Si50 2.56, Si42 3.15", "N84": "C85 1.45, C83 1.45, Si53 1.74"}, "loewdin_charges_e": {"Si50": -0.21, "Si53": 0.48, "Ti73": 1.11, "N84": -0.44, "mean of all atoms": 0.04}, "gap_eV": {"r²SCAN+rVV10": 0.62, "HSE06-D3(BJ)": 0.99}, "dipole_e_Å": 0.85, "other_bonds_since_the_reactants": "Si42–Ti73 and Si55–N75 formed"}]}, "structures": {"about": "Positions in Å of the reacting groups and the atoms that hold them, with the vacuum along +z. The slab is periodic in its plane, so two bonded atoms may be printed a cell apart. The minima and saddles are r²SCAN+rVV10's.", "the path's start": "Si41 4.25 6.84 13.81; Si42 6.86 9.40 13.59; Si44 6.68 4.13 13.82; Si45 9.45 6.91 13.59; Si50 6.02 7.79 15.09; Si53 7.65 6.07 14.82; Si54 10.29 8.51 15.09; Si55 8.66 10.24 14.82; Ti73 8.15 8.15 17.18; C74 9.10 11.11 17.37; N75 8.10 10.35 16.58; C76 6.81 11.07 16.72; H77 9.16 12.14 17.01; H78 8.80 11.12 18.42; H79 10.08 10.64 17.28; H80 6.50 11.10 17.76; H81 6.04 10.58 16.12; H82 6.92 12.11 16.36; C83 7.21 5.20 17.37; N84 8.21 5.96 16.58; C85 9.49 5.24 16.72; H86 7.50 5.18 18.42; H87 6.23 5.66 17.28; H88 7.15 4.17 17.01; H89 10.27 5.72 16.12; H90 9.39 4.20 16.36; H91 9.80 5.21 17.76; C92 9.39 8.98 19.79; N93 9.53 8.26 18.53; C94 10.90 7.79 18.43; H95 8.40 9.41 19.90; H96 10.13 9.80 19.83; H97 9.60 8.33 20.65; H98 11.06 7.21 17.53; H99 11.60 8.65 18.40; H100 11.16 7.19 19.31; C101 6.91 7.32 19.78; N102 6.78 8.04 18.53; C103 5.40 8.51 18.43; H104 7.90 6.89 19.89; H105 6.71 7.97 20.64; H106 6.18 6.50 19.82; H107 5.24 9.10 17.53; H108 4.71 7.65 18.38; H109 5.14 9.11 19.31", "the saddle": "Si41 4.18 6.80 13.76; Si42 6.91 9.42 13.62; Si44 6.68 4.11 13.80; Si45 9.48 6.92 13.70; Si50 6.01 7.70 14.93; Si53 7.64 6.02 14.84; Si54 10.41 8.49 15.22; Si55 8.76 10.21 14.87; Ti73 7.26 8.59 17.10; C74 9.13 11.00 17.51; N75 8.07 10.56 16.57; C76 7.06 11.63 16.51; H77 9.57 11.94 17.15; H78 8.70 11.17 18.50; H79 9.92 10.25 17.57; H80 6.55 11.75 17.47; H81 6.32 11.41 15.74; H82 7.54 12.58 16.24; C83 6.91 5.42 17.45; N84 8.00 5.93 16.61; C85 9.20 5.11 16.85; H86 7.16 5.57 18.50; H87 5.97 5.94 17.22; H88 6.73 4.35 17.28; H89 10.07 5.56 16.37; H90 9.07 4.10 16.44; H91 9.39 5.02 17.92; C92 8.01 9.00 19.89; N93 8.34 8.30 18.67; C94 9.57 7.56 18.85; H95 7.14 9.65 19.77; H96 8.86 9.63 20.21; H97 7.81 8.30 20.72; H98 9.95 7.20 17.90; H99 10.34 8.22 19.28; H100 9.45 6.72 19.54; C101 5.08 8.18 19.02; N102 5.58 8.94 17.88; C103 4.49 9.68 17.26; H104 5.87 7.57 19.46; H105 4.68 8.85 19.79; H106 4.27 7.52 18.70; H107 4.81 10.17 16.34; H108 3.66 9.01 17.00; H109 4.11 10.46 17.94", "the path's end": "Si41 4.20 6.81 13.75; Si42 6.88 9.40 13.69; Si44 6.69 4.13 13.74; Si45 9.50 6.91 13.76; Si50 6.04 7.60 15.00; Si53 7.73 5.89 14.94; Si54 10.44 8.53 15.25; Si55 8.77 10.24 14.87; Ti73 6.35 9.40 16.79; C74 9.05 10.93 17.59; N75 8.05 10.72 16.52; C76 7.21 11.92 16.41; H77 9.61 11.84 17.38; H78 8.54 11.03 18.55; H79 9.74 10.09 17.62; H80 6.81 12.20 17.39; H81 6.38 11.76 15.71; H82 7.78 12.77 16.02; C83 7.12 4.98 17.46; N84 8.15 5.49 16.58; C85 9.47 5.01 16.93; H86 7.40 5.15 18.51; H87 6.17 5.48 17.27; H88 6.96 3.90 17.35; H89 10.22 5.44 16.26; H90 9.56 3.92 16.88; H91 9.73 5.32 17.96; C92 6.09 8.48 19.66; N93 6.83 8.60 18.43; C94 8.16 8.04 18.54; H95 5.11 8.95 19.59; H96 6.64 8.95 20.49; H97 5.95 7.42 19.93; H98 8.69 8.04 17.58; H99 8.76 8.60 19.27; H100 8.12 7.00 18.88; C101 3.68 8.94 17.30; N102 4.62 10.05 17.16; C103 4.00 11.30 17.50; H104 4.17 7.97 17.20; H105 3.20 8.98 18.29; H106 2.89 9.00 16.54; H107 4.64 12.16 17.27; H108 3.07 11.44 16.93; H109 3.73 11.33 18.56"}, "notes_on_the_results": {"doubts": ["Off the path, the search met a minimum at -3.96 eV in r²SCAN+rVV10, in which bonds have already changed (Ti73–N75, Ti73–N93 and Ti73–N102 parted). So there may be an easier way, and no value counts from it.", "The program warned of the lowest product in HSE06-D3(BJ) (dispersion reference change).", "In the saddle the molecule comes within 2.8 Å of its periodic image, so the values are those of a crowded layer."]}, "run_times": ["search for the step's paths with the learned potential PET-MAD and D3(BJ) (109 atoms): 5,598 s on 16 vCPUs (AMD EPYC).", "first guesses at the step's saddles with the learned potential PET-MAD and D3(BJ) (109 atoms): 554 s on 16 vCPUs (Intel Xeon).", "searches for saddles and their ends with a learned potential, and not DFT, 3 runs (109 atoms): 34 to 464 s each on one shared H100.", "turning groups about their bonds, with no energies: 6 s on 4 vCPUs (AMD EPYC).", "relaxations with a learned potential, and not DFT, 2 runs (109 atoms): 57 to 64 s each on one shared H100.", "checks of the proposed structures with the learned potential PET-MAD and D3(BJ), 2 runs (109 atoms): 26 to 229 s each on 8 vCPUs (AMD EPYC, Intel Xeon).", "r²SCAN+rVV10 relaxation in our DFT code, with the learned potential PET-MAD choosing the steps, 10 runs (72 to 109 atoms): 38 to 527 s each on 16 vCPUs (AMD EPYC, Intel Xeon).", "r²SCAN+rVV10 single point in our DFT code, with a search for lower electronic states, 14 runs (72 to 109 atoms): 53 to 384 s each on 16 vCPUs (AMD EPYC, Intel Xeon, Intel Xeon 6975P-C).", "r²SCAN+rVV10 relaxation of a molecule in our DFT code, with the learned potential PET-MAD choosing the steps (37 atoms): 38 s on 16 vCPUs (AMD EPYC).", "r²SCAN+rVV10 single point of a molecule in our DFT code, with a search for lower electronic states (37 atoms): 40 s on 16 vCPUs (AMD EPYC).", "r²SCAN+rVV10 search for saddles and their ends in our DFT code, with the learned potential PET-MAD choosing the steps (109 atoms): 1,691 s on 16 vCPUs (AMD EPYC).", "search for the lowest product with the learned potential PET-MAD and D3(BJ) (109 atoms): 468 s on 16 vCPUs (AMD EPYC).", "rev-vdW-DF2 single point in our DFT code, with a search for lower electronic states, 2 runs (72 to 109 atoms): 59 to 118 s each on 16 vCPUs (AMD EPYC).", "RPBE single point in our DFT code, with a search for lower electronic states, 2 runs (72 to 109 atoms): 63 to 166 s each on 16 vCPUs (Intel Xeon).", "HSE06-D3(BJ) single point in our DFT code, with a search for lower electronic states (109 atoms): 681 s on 16 vCPUs (Intel Xeon).", "rev-vdW-DF2 single point of a molecule in our DFT code, with a search for lower electronic states (37 atoms): 34 s on 16 vCPUs (AMD EPYC).", "RPBE single point of a molecule in our DFT code, with a search for lower electronic states (37 atoms): 15 s on 16 vCPUs (AMD EPYC).", "HSE06-D3(BJ) single point of a molecule in our DFT code, with a search for lower electronic states (37 atoms): 10 s on one H200.", "HSE06-D3(BJ) single point in our DFT code, with a search for lower electronic states (72 atoms): 13 s on one H200.", "rev-vdW-DF2 single points on 3 structures in our DFT code, with a search for lower electronic states (109 atoms): 249 s on 16 vCPUs (AMD EPYC).", "RPBE single points on 3 structures in our DFT code, with a search for lower electronic states (109 atoms): 349 s on 16 vCPUs (Intel Xeon).", "HSE06-D3(BJ) single points on 3 structures in our DFT code, with a search for lower electronic states (109 atoms): 56 s on one H100.", "r²SCAN+rVV10 force constants by finite differences in our DFT code, 5 runs (37 to 109 atoms): 302 to 2,031 s each on 16 vCPUs (AMD EPYC, Intel Xeon)."]}